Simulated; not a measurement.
{"formula": "MnSe2", "space_group": "Pa-3", "property": "relaxed structure and ground state", "method": {"name": "rev-vdW-DF2", "program": "VASP 6.6.1", "in_general": "The crystal is relaxed with density functional theory in VASP, a plane-wave PAW code, using rev-vdW-DF2, a nonlocal van der Waals functional, with spin. DFT starts from a learned potential's guess (PET-MAD or PET-OMat) where that lies near the starting structure, and from the starting structure too where the guess goes far. A few collinear magnetic orders are tried wherever a moment survives, and the relaxation keeps the starting symmetry unless such an order lowers it. All this is at 0 K, for perfectly ordered crystals, without zero-point energy, spin–orbit coupling or a Hubbard U. VASP gives the energies, forces and stresses, and our own optimiser moves the atoms and the cell, with the stress corrected for the finite cutoff.", "caveats": ["This functional's exchange is a GGA's, which makes a magnetic insulator's gap far too narrow, or closes it. In our test rev-vdW-DF2 gave NiCl₂ 1.0 eV, where HSE06 gave 4.2.", "The ground state's runs didn't search the filling of the open d or f shell, so a state of lower energy, perhaps with a gap, may have been missed."]}, "notes": ["This functional's exchange is a GGA's, which makes a magnetic insulator's gap far too narrow, or closes it. In our test rev-vdW-DF2 gave NiCl₂ 1.0 eV, where HSE06 gave 4.2."], "values": {"volume_Å3_per_atom": 17.37, "density_g_per_cm3": 6.78, "formation_energy_eV_per_atom": -0.354, "band_gap_eV": 0.0, "magnetic_order": "antiferromagnetic", "net_spin_moment_μB_per_formula_unit": 0.0, "largest_atomic_spin_moment_μB": 2.05}, "structure": {"cell": {"a": 5.93}, "sites": [["Mn", "4a", 0, 0, 0], ["Se", "8c", 0.3695, 0.3695, 0.3695]], "relaxed_in": "rev-vdW-DF2", "starting_structure": "a measured one from the Crystallography Open Database", "before_relaxation": {"space_group": "Pa-3", "cell": {"a": 6.417}, "sites": [["Mn", "4a", 0, 0, 0], ["Se", "8c", 0.393, 0.393, 0.393]]}}, "measured": ["Measured at an unlisted temperature: a = 6.417 Å (Elliott, Journal of the American Chemical Society, 1937; COD 1010097). Cells that old were often given in kX units, and so may be 0.2% too short. The relaxed volume is 21.1% smaller. In the measured cell, the relaxed fractional coordinates put every atom within 0.27 Å of its measured place. One Se atom's nearest neighbours in the measured crystal include Se at 2.38 Å, and in the relaxed one those two lie 2.68 Å apart."], "notes_on_the_results": {"notes": ["Relaxed MnSe₂: space group Pa-3, 12 atoms in the primitive cell, 17.37 Å³ per atom, 6.78 g/cm³", "Neighbours: Mn has 6 Se at 2.45 Å [MnSe₆ octahedron, angles 84 to 96°]. Se has 3 Mn at 2.45 Å and 1 Se at 2.68 Å.", "DFT ends in this structure both from the starting structure and from a learned potential's guess.", "Formation energy: −0.354 eV per atom, from antiferromagnetic γ-Mn (space group I4/mmm, not its usual form) and trigonal Se (space group P3_121).", "Magnetism: antiferromagnetic, with no net moment. Spins are opposed in 2/3 of the Mn–Mn pairs at 4.19 Å and in 1/3 at 5.93 Å. The moments within atomic spheres, whose radii are about 0.4 of each atom's shortest bond and so grow with it, are Mn ±2.05 μB.", "This is the lowest state found from 19 collinear starts. On the structure relaxed from parallel spins, rougher runs with fewer k-points give the states these energies in meV per Mn, by the share of Mn–Mn pairs that are opposed: this order (2/3 at 4.15 Å and 1/3 at 5.87 Å), −43; 2/3 at 4.15 Å and none at 5.87 Å, −41; half at 4.15 Å and none at 5.87 Å (1.4 to 1.8 μB on Mn), −26; half at 4.15 Å and all at 5.87 Å (1.6 μB on Mn), −22; parallel (1.1 μB on Mn), 0. With each relaxed and with the full k-points, this state lies 57 meV per Mn below parallel spins. The list leaves out further states, from −21 up.", "Band gap (rev-vdW-DF2): none, so it is a metal. The density of states at the Fermi level, averaged over about 0.1 eV, is 0.58 per eV per atom."]}, "run_times": {"this_calculation": ["VASP, rev-vdW-DF2 single point, 16 runs (12 atoms): from 43 s (3×3×3 k-mesh, spin-polarised, light settings) to 6.0 min (256 k-points, spin-polarised) on 16 vCPUs, summing to 34 min.", "VASP, rev-vdW-DF2 single point, 13 runs (24 atoms, spin-polarised): from 3.7 min (4×4×4 k-mesh, light settings) to 9.2 min (144 k-points) on 32 vCPUs, summing to 77 min.", "The learned potential PET-OMat, finite-difference Hessian to precondition DFT's relaxation, 9 runs: from 8 s (12 atoms) to 14 s (24 atoms) on 4 vCPUs (AMD EPYC), summing to 89 s.", "VASP, rev-vdW-DF2 relaxation, 5 runs (12 atoms, spin-polarised): from 2.2 min (54 k-points, 3 steps) to 13 min (32 k-points, 15 steps) on 16 vCPUs, summing to 28 min.", "VASP, rev-vdW-DF2 relaxation, 4 runs (24 atoms, spin-polarised): from 10 min (48 k-points, 4 steps) to 25 min (48 k-points, 7 steps) on 32 vCPUs, summing to 71 min.", "VASP, rev-vdW-DF2 single point with band energies (24 atoms, 144 k-points, bands at 94 k-points, spin-polarised): 25 min on 32 vCPUs (AMD EPYC).", "Together these used 108 vCPU-hours."]}}